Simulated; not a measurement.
{"formula": "Ba4Sb2O", "space_group": "P2_1/m", "property": "spin–orbit splittings at the band edges", "method": {"name": "r²SCAN with spin–orbit coupling", "program": "dft", "known_error": "In our tests on 11 semiconductors with no atom heavier than tellurium, r²SCAN's split-off energies were typically 5% under the measured ones (in Carrier and Wei, arXiv:cond-mat/0403409), while its gaps are usually too narrow, and its spin splittings have had only one test against measurement (Sakano et al., arXiv:1205.3005)."}, "notes": ["The bands, and so the gap, were made self-consistent with spin–orbit coupling, with no atom moved.", "The crystal has an inversion, which with time reversal keeps every level twofold, so no band's spins are split.", "Coordinates of k are in the reciprocal axes of the conventional cell.", "The remaining notes are on the crystal's structure and ground state.", "Without spin–orbit coupling, a narrow gap in r²SCAN+rVV10 of a compound of Sb, Te, Hg or Tl can be too wide as well as too narrow.", "With spin–orbit coupling a gap in r²SCAN+rVV10 is usually too narrow, so it needn't be nearer the real one than the gap without."], "caution": "Some of these results are doubtful; see the notes after them.", "structure": {"cell": {"a": 7.247, "b": 7.553, "c": 10.322, "beta": 111.2}, "sites": [["Ba", "2e", 0.0828, 0.25, 0.3531], ["Ba", "2e", 0.1272, 0.25, 0.9477], ["Ba", "4f", 0.4819, 0.5012, 0.7318], ["Sb", "2e", 0.7026, 0.25, 0.0406], ["Sb", "2e", 0.8019, 0.25, 0.5843], ["O", "2e", 0.2955, 0.25, 0.211]], "relaxed_in": "r²SCAN+rVV10", "starting_structure": "a calculated one from the Alexandria database"}, "values": {"r²SCAN_gap_without_the_coupling_eV": 1.19, "r²SCAN_gap_with_the_coupling_eV": 1.06, "valence_top_at": "Γ", "conduction_bottom_at": "zone-boundary point k = (0.5, 0, 0)", "valence_spin_splitting_meV": 0, "valence_spin_splitting_coefficient_α_eV_Å": 0, "conduction_spin_splitting_meV": 0, "conduction_spin_splitting_coefficient_α_eV_Å": 0}, "ground_state": {"method": "r²SCAN+rVV10", "program": "dft", "energy_above_hull_meV_per_atom": 63, "magnetic_order": "none"}, "notes_on_the_results": {"notes": ["Without the coupling, the valence edge at Γ has three levels within 297 meV. With it, the second pair of levels there lies 175 meV lower than the first, and the third 522 meV lower. The closest fit to one threefold level has a split-off energy of 371 meV. That doesn't count as a value, since without the coupling another level lies only 161 meV beyond them, and may be among those pairs.", "Without the coupling, the conduction edge isn't a threefold level that lies clear of the other bands, so it gets no split-off energy.", "The remaining notes are on the crystal's structure and ground state.", "The crystal lies 63 meV per atom above another structure of this formula, one built by analogy with a form of Ba₄Bi₂O, in space group I4mm.", "Another structure of this formula, one from the Materials Project in space group I4/mmm, lies 59 meV per atom below the crystal."]}, "run_times": {"this_property": ["r²SCAN single point, 2 runs (14 atoms): 16 s (24 k-points) and 29 s (72 k-points) on 4 vCPUs (AMD EPYC).", "r²SCAN single point with band energies (14 atoms, 24 k-points, bands at 55 k-points): 18 s on 16 vCPUs (AMD EPYC).", "r²SCAN single point with band energies (14 atoms, 24 k-points, bands at 10 k-points): 15 s on 4 vCPUs (AMD EPYC).", "r²SCAN+SOC single point with band energies (14 atoms, 24 k-points, with a search for the band edges over many further k-points): 28 s on 16 vCPUs (AMD EPYC).", "Together these used 16 vCPU-minutes."]}}